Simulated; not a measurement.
{"property": "core-level binding energies and their shifts (XPS)", "surface": "bare monoclinic ZrO₂(-111)", "species": "Cl2 (chlorine), adsorbed whole. 1 of its Cl is bonded to 1 Zr of the surface.", "structure_from": "r²SCAN+rVV10 in our DFT code relaxed it, after a search with a learned potential. It's the lowest structure found in which the adsorbate stays whole, but the search also met a lower product of a reaction. In that functional it lies at -0.74 eV from the clean slab and the free adsorbate.", "series": ["Core levels after adsorption of the halogens on bare monoclinic ZrO₂(-111), changing the halogen", "Core levels after adsorption of chlorinating gases on bare monoclinic ZrO₂(-111), changing the gas", "Core levels after adsorption of Cl2 on bare oxides, changing the oxide", "Core levels after adsorption of Cl2 on monoclinic ZrO₂(-111), changing how the surface is ended"], "slab": "The slab was cut from the bulk crystal, with 3 trilayers, of which the lowest is held. Its back is bare and relaxed. Here its cell has 72 O, 36 Zr and 2 Cl in all, on 1.33 nm², which makes 0.75 of the added species per nm².", "definition": "A binding energy is the energy that takes one electron out of that atom's core shell, with the other electrons relaxed and the nuclei held, as in the main line of an X-ray photoelectron spectrum (XPS). It counts from the clean face's vacuum level, with the substrate's own lines held where they are on the clean face, as spectra are aligned in practice. A measured spectrum counts from the sample's Fermi level, and so lies several eV lower, so it's the distances between the lines here, the substrate's included, that compare with one. A shift is this line less the other, so that a positive one is a higher binding energy. Its initial-state part is the change in the depth of the shell's Kohn–Sham level without a hole, and its final-state part is the rest, which is negative where the hole is better screened. Satellites, multiplets and vibrations are left out.", "method": "Plane-wave PAW DFT in VASP 6.6.1, in r²SCAN, HSE06 and PBEsol, all on that one structure, with a cutoff of 450 eV, real-space projectors, Gaussian smearing of 0.05 eV, the Γ point, and the Coulomb kernel cut off across the vacuum. The PAW files are O, Zr_sv and Cl_GW. Each energy is the difference of two self-consistent total energies, with and without the hole (ΔSCF). The hole is spherical and has no spin, and the rest of the core is frozen. The runs have no spin. The electron leaves the slab. Our own classical correction turns the thin slab, with a hole in every cell, into a thick solid with one hole. It treats the hole as a charge in a layered dielectric (after Komsa and Pasquarello, Phys. Rev. Lett. 110, 095505, 2013), whose permittivity is the slab's own answer to a field in r²SCAN. With a hole the bands' fillings are held, with few or no empty bands, so VASP's warnings of too few bands and of their order are expected. The energy is minimised until a step gains under 3 meV, or for at most 16 steps (twice, if those still gain over 30), in PBEsol from the ground state's orbitals, and then in each other functional from the last one's. That aims at the state which grows out of the ground state, though where the hole pulls an empty level down, electrons can drift into it. Charges are Bader's, from critic2, and count the hole's own. They're only a rough guide to a shift, since a hole makes its atom's basin swell, and the border between two atoms of one element moves easily. So a species' gain of Bader electrons overstates what the hole draws from the slab, most of all where its atom is bonded to the surface. A bond here is a distance within about 0.4 Å of the sum of two covalent radii.", "scale": "The calculation gives only differences, so each functional is made to match one measured line of each element, which no shift depends on: Cl 2p3/2 at 207.39 eV in HCl gas (as given by Beach, 1985); Zr 3d5/2 at 178.8 eV from the Fermi level in zirconium (as given by the X-Ray Data Booklet), with HSE06 made to match r²SCAN on ZrCl4 gas instead; O 1s at 539.9 eV in H2O gas (as given by Ozaki et al., 2016). ", "known_errors": "Our lab check was on OH, water and small molecules on oxides, half of them on TiO₂. r²SCAN missed 14 measured shifts between two lines of one element in one sample by 0.30 eV on average, or 11% of their mean size (HSE06 by 0.31 eV and PBEsol by 0.29 eV), and by 1.1 at most, and had the right sign in 14 of the 14 of 0.2 eV or more. It missed 4 distances between lines of unlike elements by 0.34 eV on average, or 0.16% (HSE06 by 0.26 eV and PBEsol by 0.53 eV), and by 0.5 at most. That met our own marks. It had no case like this one, with such a species on this sort of substrate, so these values' errors may be larger. A transition metal's own line in a compound is less sure: r²SCAN missed 6 measured shifts of Ti, Cr, Fe and Co between gases by 0.45 eV on average, or 18% (HSE06 by 0.30 eV). The scale of Zr is set in a metallic crystal, and carries over to other materials less well. On such scales r²SCAN's binding energies of gases were off from measurements by -0.1 to +0.1 eV for Sn, -1.2 to -0.3 eV for Ti, -1.1 to -0.3 eV for Cr, +0.3 to +0.4 eV for Fe and +0.2 to +0.9 eV for Co (at most 0.3%), and no other element was tested. A distance between such a line and another element's has that error too, and shifts between like compounds should be surer. On the molecules by which we chose the PAW files, r²SCAN's shifts differed on average from those of all-electron PySCF, whose whole core relaxes, by 0.09 eV for Cl (3%; 7 molecules; 0.03 eV in the final-state part alone), 0.05 eV for Zr (2%; 4 molecules; 0.05 eV in the final-state part alone) and 0.03 eV for O (2%; 8 molecules; 0.05 eV in the final-state part alone). In tests on a few insulators and semiconductors, a line moved by 0.03 eV on average and 0.16 at most with the holes twice as far apart, at the same coverage (21 holes, in PBEsol); by 0.03 eV on average and 0.10 at most with a thicker slab (9 holes, in PBEsol); by 0.01 eV on average and 0.08 at most with a finer k-mesh (15 holes, in PBEsol); by 0.03 eV on average and 0.13 at most with a cutoff of 600 eV and exact projectors (9 holes, in r²SCAN). Between our thin slabs of one compound, the distance of the substrate's own lines from each other varies by up to about 0.4 eV (0.7 in SrTiO₃). No shift of a surface species from a free molecule was checked against measurements, and such a one also has the error of the face's vacuum level. The lines are for this coverage, and include the field of the species in the other cells. In three PBEsol tests outside metals, a quarter of the coverage moved a line by 0.14 to 0.37 eV, or 14 to 27% of the species' change to the vacuum level. A line also depends on its structure: bonds 0.02 Å shorter moved one molecule's Hf 4f by 0.22 eV.", "substrate": {"about": "Its own lines are of a hole on one atom near the clean slab's middle, which is only 4 Å under its outermost atoms, moved by their initial-state shifts to the mean of that element's atoms there.", "binding_energy_eV": {"Zr 3d5/2": {"r²SCAN": 186.73, "HSE06": 186.76, "PBEsol": 186.43}, "O 1s": {"r²SCAN": 535.15, "HSE06": 535.18, "PBEsol": 535.34}}, "standard_deviation_of_those_atoms'_levels_in_r²SCAN_eV": {"Zr": 0.09, "O": 0.29}, "electronic_permittivity_in_the_slab's_middle_in_r²SCAN": 4.9, "change_of_the_vacuum_level_from_the_clean_face's_in_r²SCAN_eV": 0.02}, "lines": [{"line": "Cl 2p3/2", "atom": "Cl1", "which_is": "Cl in Cl2, bonded to Cl, and to Zr of the surface", "atoms_like_it_with_itself": 1, "bond_lengths_ang": {"Cl": [2.07], "surface Zr": [2.68]}, "height_over_the_clean_face's_outermost_heavy_atom_ang": 1.2, "doubt": "Its energy was slow to settle, probably as electrons drifted into a level that the hole pulls down. So every functional's value may include some or all of that transfer, and a measured line may be split, or lie higher. ", "binding_energy_eV": {"r²SCAN": 206.09, "HSE06": 206.47, "PBEsol": 206.05}, "shifts": [{"from": "free Cl2's Cl bonded to Cl", "eV": {"r²SCAN": -1.83, "HSE06": -1.42, "PBEsol": -1.86}, "initial-state_part_in_r²SCAN_eV": 0.81, "final-state_part_in_r²SCAN_eV": -2.64}], "in_r²SCAN": {"bader_charge_without_and_with_the_hole_e": [-0.04, 0.28], "species'_gain_of_bader_electrons_with_the_hole": 0.53, "correction_for_the_hole's_images_already_included_eV": 2.32}}, {"line": "Cl 2p3/2", "atom": "Cl2", "which_is": "Cl in Cl2, bonded to Cl", "atoms_like_it_with_itself": 1, "bond_lengths_ang": {"Cl": [2.07]}, "height_over_the_clean_face's_outermost_heavy_atom_ang": 2.2, "doubt": "Its energy was slow to settle, probably as electrons drifted into a level that the hole pulls down. So every functional's value may include some or all of that transfer, and a measured line may be split, or lie higher. ", "binding_energy_eV": {"r²SCAN": 204.93, "HSE06": 205.22, "PBEsol": 204.89}, "shifts": [{"from": "free Cl2's Cl bonded to Cl", "eV": {"r²SCAN": -2.99, "HSE06": -2.68, "PBEsol": -3.02}, "initial-state_part_in_r²SCAN_eV": -0.24, "final-state_part_in_r²SCAN_eV": -2.75}], "in_r²SCAN": {"bader_charge_without_and_with_the_hole_e": [-0.09, 0.3], "species'_gain_of_bader_electrons_with_the_hole": 0.53, "correction_for_the_hole's_images_already_included_eV": 2.43}}, {"line": "Zr 3d5/2", "atom": "Zr3", "which_is": "surface Zr bonded to 6 O, and to Cl of the species", "atoms_like_it_with_itself": 1, "bond_lengths_ang": {"O": [2.05, 2.11, 2.12, 2.14, 2.16, 2.2], "species Cl": [2.68]}, "height_over_the_clean_face's_outermost_heavy_atom_ang": -1.4, "binding_energy_eV": {"r²SCAN": 186.74, "HSE06": 186.78, "PBEsol": 186.42}, "shifts": [{"from": "the substrate's own line", "eV": {"r²SCAN": 0.01, "HSE06": 0.02, "PBEsol": -0.01}, "initial-state_part_in_r²SCAN_eV": -0.04, "final-state_part_in_r²SCAN_eV": 0.05}], "in_r²SCAN": {"bader_charge_without_and_with_the_hole_e": [2.62, 2.66], "correction_for_the_hole's_images_already_included_eV": 2.17}}], "agreement_of_the_functionals": {"shifts_whose_sign_they_agree_on": 2, "shifts_whose_sign_they_disagree_on": 0, "other_shifts_within_0.1_eV_of_zero_in_one_or_more": 1, "their_mean_span": "0.27 eV, or 17% of the shifts' mean size"}, "clean_face's_top_atoms'_binding_energies_in_r²SCAN_eV": ["Zr bonded to 6 O, 1.4 Å deep: 186.75", "Zr bonded to 7 O, 1.4 Å deep: 186.50"], "structure": {"about": "In Å, with z along the outward normal. The atoms with lines are numbered, and the rest of the species and the slab's nearest atoms follow.", "cell_ang": [[11.97, 0.0, 0.0], [-4.981, 11.115, 0.0], [0.0, 0.0, 22.0]], "atoms": ["Cl1 0.00 0.00 0.00", "Cl2 -1.67 0.67 1.02", "Zr3 -0.41 -0.21 -2.64", "O -2.34 -0.75 -2.22", "O 0.84 1.34 -3.34", "O 0.05 -2.22 -3.15", "O -0.78 -0.31 -4.74", "O -1.56 1.60 -2.46", "O 1.54 -0.65 -1.72", "Zr 0.37 -2.16 -5.26", "Zr 0.54 1.32 -5.50", "Zr -3.57 1.02 -2.38", "Zr -0.32 3.26 -2.65", "O 1.67 -0.57 -5.41", "Zr 2.73 1.29 -2.11", "Zr 2.10 -2.72 -2.37"]}, "run_times": ["the ground state of a slab in VASP, in PBEsol and then r²SCAN and then HSE06, with its answer to a field (110 atoms): 2,321 s on 16 vCPUs (Intel Xeon).", "a core hole of a slab in VASP, in PBEsol and then r²SCAN and then HSE06, 3 runs (110 atoms): 2,609 to 3,109 s each on 16 vCPUs (AMD EPYC, Intel Xeon)."]}